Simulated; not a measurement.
{"material": "amorphous SiO₂/largely crystalline HfO₂ with an oxide layer of 75% La and 25% Ac", "family": "dipole layers between amorphous silica and largely crystalline hafnia", "design": {"dopant": "Ac", "codopant": "La", "share": 75}, "added_cations_1e14_per_cm2": {"Ac": 1.81, "La": 5.44}, "method": "Learned potentials made this structure. NEP89 quenched the two films, and PET-MAD relaxed them, and then, with every mass set to 25 u, melted the middle of the stack at 5000 K, held it at 3200 K for 4.5 ps, cooled it to 1400 K in 9 ps and then to 100 K, and relaxed it. r²SCAN at 500 eV (PAW, Γ point, dipole correction) then relaxed it for up to 12 steps, towards 0.12 eV/Å. Atoms tagged 0 stayed where the potentials put them, and those tagged 2 moved as one body. The undoped stacks' and crystalline oxides' values were calculated beforehand in the DFT code, with the same PAW files. A threshold shift is the vacuum step of a blank, which is the same stack with a layer of HfO₂, less this stack's.", "check_against_measurements": "This method missed its check: for six elements, differences between mean shifts were 0.32 V off, where 0.25 was allowed and predicting no change gives 0.44. That supports a large change's direction, and not its size. The other quantities are unchecked. No measured shift was compared for Ac.", "limits": "There is no silicon channel, gate metal or fixed charge, and the layer was put at the interface by hand. The potentials have no explicit long-range electrostatics. PET-MAD's energies favour large dipoles more than r²SCAN's do, so it probably exaggerates differences between layers. The slab's free faces can set its gap. The melt's height is fixed by an assumed volume for each oxide, which the added thickness mostly repeats.", "note": "This is one small glass. Its step scatters from glass to glass by 0.6 to 1.2 V, depending on the layer, so only the mean of many is a prediction. A state's shares are as the DFT code divides it among the atoms, and another division would give other shares.", "zero_of_the_shifts": "The blank only adds HfO₂ to HfO₂, which should shift nothing, yet its vacuum step lies 0.26 ± 0.05 V from that of the stack with no layer, for an unknown cause. So the zero of these shifts is unsure by about that much, and those from the blank were mostly more negative than the measured ones.", "threshold_shift_of_all_cells_V": {"mean": -0.598, "standard_error": 0.068, "cells": 128, "mean_from_the_stack_with_no_layer": -0.333}, "r2SCAN": {"vacuum_step_hafnia_less_silica_eV": -0.903, "slab_gap_eV": 4.037, "highest_filled_state_shares": {"Si": 0.0, "O": 0.94, "Hf": 0.01, "La": 0.04, "Ac": 0.01}, "lowest_empty_state_shares": {"Si": 0.01, "O": 0.49, "Hf": 0.18, "La": 0.25, "Ac": 0.07}, "threshold_shift_V": -0.641, "largest_force_left_eV_per_angstrom": 0.101, "dopants": {"Ac": {"effective_coordination_number": 5.42, "oxygen_bond_angstrom": 2.533, "share_of_its_oxygens_on_Si": 0.25, "share_of_its_oxygens_on_Hf": 0.67}, "La": {"effective_coordination_number": 5.91, "oxygen_bond_angstrom": 2.466, "share_of_its_oxygens_on_Si": 0.3, "share_of_its_oxygens_on_Hf": 0.67}}, "Si_O_Si_bridges": 44, "oxygens_on_one_Si": 8, "O_O_bonds": 0}, "structure_from_the_learned_potentials": {"cell_angstrom": [10.5, 10.5, 29.0], "elements": "Si O Si Si Si O O O O Si O O Si O O O O O Si O O Si O O Si Si O Si O Si O O O O Si O O Si O Si O O O Si Si O Si Si Si O Si O O O Si O O O O O O O O Si O O O O O Si O O Hf O Hf O O O O O O Hf O O O Hf Hf O Hf O O Hf Hf Hf O O Hf O Hf O O Hf Hf Hf O Hf O O O Hf O O Hf Hf Hf O O O O O O Hf O O Hf O O O O O O O O O O Hf O O Hf Hf O O O O O O O La La La O Ac O Ac O O La O O La La O O O", "tags": "00001001110001000001110011011001110110111000011011000011100110111100100022121212221221212222211121112112212222112212212112211122222111111211111111111111111111111111", "positions_angstrom": [[8.664, 9.329, 6.212], [10.185, 8.838, 6.151], [7.684, 6.596, 6.065], [7.259, 2.282, 8.491], [8.857, 8.328, 11.203], [2.057, 10.131, 6.133], [5.978, 1.662, 7.697], [2.702, 5.127, 10.847], [4.079, 6.687, 12.391], [2.798, 2.38, 9.045], [9.453, 3.037, 5.218], [3.985, 9.291, 7.608], [4.941, 5.082, 6.238], [10.154, 10.389, 9.256], [10.035, 4.465, 7.467], [1.264, 8.725, 8.196], [8.048, 9.364, 7.732], [1.68, 3.224, 8.264], [7.469, 8.053, 8.531], [3.584, 10.249, 12.327], [3.659, 7.376, 9.7], [2.009, 10.069, 12.306], [6.226, 5.941, 5.722], [8.746, 0.332, 5.601], [5.277, 4.352, 9.136], [3.877, 6.253, 10.867], [8.416, 2.32, 7.375], [9.118, 0.642, 10.259], [4.188, 3.164, 9.326], [5.539, 1.998, 6.151], [4.389, 0.881, 5.881], [10.027, 9.862, 15.308], [0.761, 6.068, 12.47], [7.761, 1.25, 9.637], [3.386, 0.126, 6.922], [2.202, 2.042, 10.503], [0.385, 4.994, 9.88], [2.026, 5.938, 6.085], [8.778, 10.001, 11.402], [5.033, 10.205, 11.583], [6.764, 3.691, 9.124], [6.88, 1.986, 5.228], [7.811, 8.13, 5.464], [4.512, 8.522, 8.909], [0.859, 4.606, 8.381], [9.96, 1.914, 10.761], [0.889, 2.121, 11.46], [1.22, 8.806, 6.575], [1.149, 5.042, 11.326], [5.183, 5.311, 10.448], [9.922, 4.499, 5.838], [8.8, 5.603, 5.443], [1.813, 5.718, 7.686], [5.887, 7.891, 8.39], [1.16, 9.933, 15.158], [0.788, 3.611, 12.063], [7.706, 7.987, 10.108], [4.932, 5.23, 7.842], [3.539, 5.602, 5.62], [1.656, 9.49, 10.824], [1.185, 0.955, 12.521], [0.9, 5.006, 5.322], [4.809, 9.721, 10.028], [0.619, 9.125, 9.62], [10.209, 7.992, 10.339], [8.582, 7.605, 12.587], [4.967, 3.49, 5.927], [1.839, 7.519, 5.832], [1.61, 9.24, 13.675], [8.409, 1.913, 5.804], [7.998, 6.759, 7.679], [3.024, 1.074, 8.166], [6.354, 5.319, 22.256], [7.466, 3.57, 21.966], [5.165, 10.458, 19.568], [10.187, 0.067, 21.768], [0.003, 3.4, 15.16], [7.796, 1.82, 23.78], [0.839, 0.136, 18.048], [4.987, 1.817, 23.732], [10.186, 3.562, 21.764], [3.69, 0.067, 23.355], [3.218, 2.164, 16.807], [2.217, 0.066, 21.963], [7.467, 0.072, 21.966], [2.121, 5.09, 18.421], [1.102, 1.816, 22.245], [0.894, 5.302, 20.099], [1.104, 8.817, 22.248], [2.545, 8.818, 23.778], [2.545, 1.819, 23.771], [8.942, 3.567, 23.353], [1.104, 5.316, 22.246], [2.026, 3.233, 15.562], [8.749, 1.469, 19.166], [9.283, 8.747, 18.931], [6.355, 8.821, 22.254], [3.946, 5.686, 19.068], [2.07, 1.808, 18.489], [5.907, 3.973, 17.8], [4.938, 0.07, 21.772], [5.463, 8.794, 16.365], [9.691, 1.543, 15.164], [8.941, 0.069, 23.355], [7.798, 5.318, 23.782], [5.917, 5.363, 16.265], [10.239, 1.818, 23.724], [4.988, 5.318, 23.731], [2.216, 7.067, 21.964], [6.351, 1.82, 22.255], [6.285, 5.341, 20.169], [2.896, 3.953, 13.978], [3.69, 7.066, 23.356], [3.688, 3.567, 23.355], [2.162, 8.988, 18.295], [10.184, 7.066, 21.764], [4.988, 8.816, 23.728], [5.981, 10.22, 17.783], [2.545, 5.317, 23.777], [5.225, 10.388, 15.22], [5.773, 1.863, 19.914], [8.944, 7.067, 23.356], [7.798, 8.823, 23.781], [0.823, 1.74, 20.137], [5.041, 3.808, 19.61], [2.439, 5.065, 16.419], [4.937, 7.067, 21.771], [10.24, 5.315, 23.721], [4.937, 3.567, 21.772], [2.217, 3.569, 21.959], [10.24, 8.812, 23.724], [1.344, 1.062, 15.228], [3.26, 0.208, 19.076], [7.132, 8.558, 15.299], [6.139, 8.797, 20.175], [10.31, 7.111, 19.639], [9.19, 5.904, 18.588], [7.466, 7.07, 21.971], [9.991, 0.072, 19.601], [5.406, 7.059, 19.393], [4.102, 8.378, 18.306], [1.11, 8.864, 20.11], [5.539, 3.736, 15.113], [8.934, 1.633, 13.444], [1.33, 7.083, 18.21], [7.642, 5.753, 15.451], [5.976, 9.112, 12.316], [9.301, 5.0, 13.749], [2.199, 6.556, 14.469], [7.283, 10.5, 13.753], [4.81, 6.925, 15.414], [5.076, 3.47, 12.796], [3.127, 3.351, 19.303], [8.978, 7.591, 16.559], [2.009, 9.003, 16.203], [0.007, 6.474, 15.089], [6.333, 7.018, 13.294], [7.869, 1.343, 15.88], [0.906, 3.411, 17.869], [5.749, 1.815, 16.602], [9.501, 3.595, 19.42], [6.954, 4.854, 12.832], [6.36, 7.034, 17.645], [5.697, 1.148, 12.007]]}, "structure_after_r2SCAN": {"cell_angstrom": [10.5, 10.5, 29.0], "elements": "Si O Si Si Si O O O O Si O O Si O O O O O Si O O Si O O Si Si O Si O Si O O O O Si O O Si O Si O O O Si Si O Si Si Si O Si O O O Si O O O O O O O O Si O O O O O Si O O Hf O Hf O O O O O O Hf O O O Hf Hf O Hf O O Hf Hf Hf O O Hf O Hf O O Hf Hf Hf O Hf O O O Hf O O Hf Hf Hf O O O O O O Hf O O Hf O O O O O O O O O O Hf O O Hf Hf O O O O O O O La La La O Ac O Ac O O La O O La La O O O", "tags": "00001001110001000001110011011001110110111000011011000011100110111100100022121212221221212222211121112112212222112212212112211122222111111211111111111111111111111111", "positions_angstrom": [[8.664, 9.329, 6.212], [10.185, 8.838, 6.151], [7.684, 6.596, 6.065], [7.259, 2.282, 8.491], [8.898, 8.359, 11.171], [2.057, 10.131, 6.133], [5.978, 1.662, 7.697], [2.746, 5.11, 10.794], [4.125, 6.686, 12.358], [2.808, 2.388, 9.04], [9.453, 3.037, 5.218], [3.985, 9.291, 7.608], [4.941, 5.082, 6.238], [10.191, 10.419, 9.217], [10.035, 4.465, 7.467], [1.264, 8.725, 8.196], [8.048, 9.364, 7.732], [1.68, 3.224, 8.264], [7.469, 8.053, 8.531], [3.635, 10.358, 12.259], [3.657, 7.377, 9.687], [2.07, 10.114, 12.24], [6.226, 5.941, 5.722], [8.746, 0.332, 5.601], [5.291, 4.35, 9.125], [3.9, 6.254, 10.841], [8.416, 2.32, 7.375], [9.154, 0.677, 10.216], [4.211, 3.158, 9.305], [5.539, 1.998, 6.151], [4.389, 0.881, 5.881], [10.236, 9.935, 15.313], [0.857, 6.13, 12.4], [7.77, 1.25, 9.623], [3.386, 0.126, 6.922], [2.215, 2.064, 10.492], [0.398, 5.011, 9.871], [2.026, 5.938, 6.085], [8.826, 10.029, 11.351], [5.09, 10.251, 11.534], [6.779, 3.702, 9.099], [6.88, 1.986, 5.228], [7.811, 8.13, 5.464], [4.512, 8.522, 8.909], [0.859, 4.606, 8.381], [9.986, 1.974, 10.668], [0.887, 2.152, 11.43], [1.22, 8.806, 6.575], [1.202, 5.059, 11.296], [5.215, 5.323, 10.423], [9.922, 4.499, 5.838], [8.8, 5.603, 5.443], [1.813, 5.718, 7.686], [5.887, 7.891, 8.39], [1.357, 10.02, 15.098], [0.812, 3.641, 12.04], [7.73, 7.993, 10.101], [4.932, 5.23, 7.842], [3.539, 5.602, 5.62], [1.718, 9.503, 10.774], [1.18, 0.955, 12.451], [0.9, 5.006, 5.322], [4.832, 9.732, 9.995], [0.644, 9.154, 9.609], [10.238, 8.013, 10.309], [8.671, 7.658, 12.568], [4.967, 3.49, 5.927], [1.839, 7.519, 5.832], [1.718, 9.279, 13.612], [8.409, 1.913, 5.804], [7.998, 6.759, 7.679], [3.024, 1.074, 8.166], [6.705, 5.455, 22.143], [7.816, 3.706, 21.852], [5.53, 10.609, 19.452], [10.538, 0.203, 21.655], [0.115, 3.45, 15.101], [8.147, 1.956, 23.666], [1.183, 0.262, 17.945], [5.338, 1.953, 23.618], [10.537, 3.698, 21.651], [4.04, 0.203, 23.241], [3.426, 2.258, 16.647], [2.568, 0.202, 21.849], [7.818, 0.208, 21.853], [2.458, 5.207, 18.302], [1.453, 1.952, 22.132], [1.253, 5.426, 19.994], [1.455, 8.953, 22.134], [2.896, 8.954, 23.664], [2.895, 1.955, 23.658], [9.292, 3.703, 23.239], [1.454, 5.452, 22.133], [2.149, 3.32, 15.482], [9.119, 1.585, 19.031], [9.643, 8.866, 18.847], [6.705, 8.957, 22.141], [4.297, 5.792, 18.915], [2.402, 1.92, 18.391], [6.214, 4.041, 17.693], [5.289, 0.206, 21.658], [5.651, 8.91, 16.266], [9.85, 1.586, 15.039], [9.292, 0.205, 23.241], [8.149, 5.454, 23.669], [6.097, 5.465, 16.207], [10.59, 1.954, 23.611], [5.339, 5.454, 23.617], [2.567, 7.203, 21.851], [6.702, 1.956, 22.142], [6.618, 5.478, 20.056], [2.97, 4.015, 13.871], [4.041, 7.202, 23.243], [4.038, 3.703, 23.242], [2.482, 9.107, 18.176], [10.535, 7.202, 21.651], [5.338, 8.952, 23.614], [6.265, 10.345, 17.651], [2.896, 5.453, 23.663], [5.334, 10.479, 15.135], [6.138, 2.0, 19.817], [9.294, 7.203, 23.242], [8.148, 8.959, 23.668], [1.163, 1.868, 20.036], [5.384, 3.936, 19.506], [2.693, 5.156, 16.308], [5.287, 7.203, 21.658], [10.59, 5.451, 23.608], [5.287, 3.703, 21.659], [2.568, 3.705, 21.846], [10.59, 8.948, 23.61], [1.54, 1.145, 15.106], [3.628, 0.343, 18.937], [7.29, 8.681, 15.167], [6.471, 8.932, 20.061], [10.665, 7.232, 19.532], [9.514, 6.019, 18.539], [7.817, 7.206, 21.858], [10.344, 0.193, 19.492], [5.726, 7.192, 19.287], [4.403, 8.476, 18.196], [1.472, 8.992, 20.005], [5.649, 3.897, 15.038], [9.139, 1.621, 13.309], [1.677, 7.196, 18.105], [7.791, 5.846, 15.34], [6.018, 9.149, 12.265], [9.418, 5.092, 13.68], [2.351, 6.652, 14.402], [7.393, 10.567, 13.643], [4.99, 7.035, 15.371], [5.155, 3.552, 12.707], [3.483, 3.46, 19.16], [9.149, 7.696, 16.487], [2.268, 9.103, 16.099], [0.186, 6.526, 15.033], [6.426, 7.054, 13.248], [7.996, 1.444, 15.681], [1.221, 3.524, 17.764], [5.889, 1.93, 16.452], [9.854, 3.722, 19.316], [7.098, 4.944, 12.744], [6.658, 7.154, 17.546], [5.776, 1.189, 11.905]]}, "run_times": ["melt and quench of 2 cells with the learned potential PET-MAD, 64 runs (164 atoms): 1,995 to 6,386 s each on 4 vCPUs (AMD EPYC, Intel Xeon).", "r²SCAN relaxation, 128 runs (164 atoms): 280 to 3,078 s each on 16 vCPUs (AMD EPYC, Intel Xeon).", "HSE06 single point, 4 runs (164 atoms): 790 to 1,304 s each on 16 vCPUs (AMD EPYC, Intel Xeon)."]}